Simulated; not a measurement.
{"formula": "Nb6RhIr", "space_group": "Pm-3", "property": "optical response and colour of a metal", "method": {"name": "r²SCAN", "program": "dft", "known_error": "In our tests on 21 metals, its reflectance near 633 nm missed the measured one by 4 percentage points in the median, but by 19 to 28 in copper, TiN and AuAl₂, and in an earlier test by 38 in VN."}, "notes": ["The spectrum is that of independent particles, without local fields or spin–orbit coupling. The free electrons' damping isn't calculated, but taken as 0.1 eV. The transitions between bands are smeared by 0.1 eV, and their lifetimes, which would smooth peaks and dips, are left out.", "A reflectance is a flat surface's at normal incidence, and the colour is that of its mirror reflection in daylight. They and ε are means over polarisations. The film is free-standing and has that mean ε, and the sunlight is AM1.5G. The sphere is far smaller than the wavelength, and a value for a range is a mean over photon energy.", "The lowest plasmon is taken as the first energy at which ε₁ rises through zero with an ε₂ under 2, or under 5 if that zero is sharp. The strongest peak of energy loss can lie far higher. Over 8 eV ε₁ often grazes zero, so the plasmon can be many eV wide, and another zero could have counted. Its energy hasn't been tested against measurement."], "values": {"unscreened_plasma_energy_of_free_electrons_eV": 3.94, "lowest_plasmon_eV": 14.11, "interband_onset_eV": null, "reflectance_percent": {"450 nm": 64, "550 nm": 67, "633 nm": 65, "650 nm": 66}, "permittivity_at_633_nm": {"ε1": -5.2, "ε2": 37}, "interband_ε2": {"0.5 eV": 100, "0.75 eV": 80, "1 eV": 64, "1.25 eV": 50, "1.5 eV": 51, "2 eV": 36, "3 eV": 20, "5 eV": 14}, "plasmonic_quality_−ε1/ε2_at_633_nm": 0.14, "colour_CIELAB": {"L*": 85, "a*": -2, "b*": 2, "C*": 3}, "sunlight_absorbed_by_an_opaque_piece_percent": 33, "daylight_through_a_10_nm_film_percent": 11, "absorption_of_a_small_sphere_in_water_um2_per_um3": {"400 to 700 nm": 9.2, "700 to 1350 nm": 2.8}, "mean_interband_ε2_from_800_to_2500_nm": 67}, "structure": {"cell": {"a": 5.149}, "sites": [["Nb", "6f", 0.2504, 0, 0.5], ["Rh", "1a", 0, 0, 0], ["Ir", "1b", 0.5, 0.5, 0.5]], "relaxed_in": "r²SCAN", "starting_structure": "a calculated one from the Open Quantum Materials Database"}, "ground_state": {"method": "r²SCAN", "program": "dft", "energy_above_hull_meV_per_atom": 0, "magnetic_order": "none"}, "notes_on_the_results": {"notes": ["The mean ε₁ first rises through zero at 0.42 eV, but with an ε₂ of 120 that is too damped to count as a plasmon. The lowest zero that is sharp, or has little loss, is the plasmon at 14.11 eV.", "Up to 8 eV, the mean ε₂ of the transitions between bands has a local peak of 14 at 5.0 eV. It is already over 1 at 0.3 eV, the lowest energy that is looked at, so no onset is given. A clear window, in which it stays under 1 just above the plasmon, is looked for only where the plasmon lies under 5 eV.", "The absorption of a small sphere of it in water has no strong, clear peak between 0.5 and 5 eV, but rises to 38 μm² per μm³ by 5 eV. The sphere's plasmon needs ε₁ near −3.5 and a small ε₂."]}, "run_times": {"this_property": ["r²SCAN single point with independent-particle optics (8 atoms, 432 k-points, 138 bands, k·p interpolation between the k-points): 50 s on 4 vCPUs (AMD EPYC)."]}}